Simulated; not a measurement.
{"formula": "HfPN3", "space_group": "C2/c", "property": "refractive index and optical absorption", "method": {"name": "r²SCAN by independent particles, moved to HSE06's gap, without excitons, local fields, phonons or spin–orbit coupling", "program": "dft", "known_error": "In our tests on 54 crystals with direct gaps over 1.2 eV, it missed the refractive index measured below the gap by 3% on average, while Abbe numbers were about a quarter too high, and absorption near the edge was often only half the measured."}, "notes": ["The onsets share the error of HSE06's gap. In our tests on 150 semiconductors to which it gave 1 to 4 eV, HSE06 missed the measured gap by 0.3 eV on average, and was up to about 1 eV too narrow in ionic ones.", "Coordinates of k are in the reciprocal axes of the conventional cell.", "The remaining notes are on the crystal's structure and ground state.", "The gap in r²SCAN is typically 20 to 30% too narrow, by our tests."], "caution": "The crystal's structure or ground state is in some doubt; see the notes after the results.", "structure": {"cell": {"a": 9.774, "b": 8.764, "c": 5.234, "beta": 105.22}, "sites": [["Hf", "4e", 0, 0.1021, 0.25], ["Hf", "4e", 0, 0.6748, 0.25], ["P", "8f", 0.2095, 0.4068, 0.2553], ["N", "8f", 0.1202, 0.1048, 0.6546], ["N", "8f", 0.1282, 0.2561, 0.1327], ["N", "8f", 0.1428, 0.4677, 0.5044]], "relaxed_in": "r²SCAN", "starting_structure": "a guess, made by putting other elements into another crystal's structure, and relaxing or resizing it with learned potentials"}, "values": {"refractive_index_at_long_wavelengths": 2.4, "electronic_permittivity": 5.76, "refractive_index_at_589_nm": 2.48, "refractive_index_at_589_nm_by_polarisation": {"at 26° from a": 2.42, "along b": 2.43, "at 41° from c": 2.57}, "birefringence_at_long_wavelengths": 0.132, "birefringence_at_589_nm": 0.149, "abbe_number": 26, "onset_of_direct_absorption_at_1_per_μm_eV": 4.08, "onset_above_band_gap_eV": 0.54, "onset_of_direct_absorption_at_10_per_μm_eV": 4.37, "direct_absorption_at_589_nm_per_μm": 0, "efficiency_of_an_ideal_solar_cell_0.5_μm_thick_by_direct_absorption_percent": 0.0}, "ground_state": {"method": "r²SCAN", "program": "dft", "energy_above_hull_meV_per_atom": 0, "magnetic_order": "none"}, "notes_on_the_results": {"notes": ["Every transition is moved up by 0.85 eV, which makes the least direct gap 4.04 eV, as in HSE06. The band gap in HSE06 is 3.54 eV, and without phonons nothing is absorbed between the two.", "The transition across r²SCAN's least direct gap, at a point near k = (0.11, 0, −0.42), is weak: its Kane energy 2|p|²/m is 0.31 eV, as a mean over polarisations. The first transition at that point whose mean Kane energy is 1 eV or more lies 0.30 eV higher.", "Some polarisation reaches 1 per μm at 4.05 eV, and at 4.22 eV all of them do, a spread of 0.17 eV. The first polarisation lies along b and the last at 16° from c, 90° apart.", "Up to 11 eV, the mean ε₂, smoothed, has a peak of 7.2 at 9.2 eV.", "The remaining notes are on the crystal's structure and ground state.", "Started from a learned potential's guess instead, DFT relaxes the crystal into another form, with space group C2/c and 11.52 Å³ per atom, which is 8 meV per atom lower, and which the energy above the hull doesn't count."]}, "run_times": {"this_property": ["HSE06 single point with band energies (20 atoms, 54 k-points, bands at 7 k-points): 49 s on 16 vCPUs (AMD EPYC).", "r²SCAN single point with independent-particle optics, 2 runs (20 atoms, 90 k-points): 29 s (1 k-point for the optics, 50 empty bands) and 9.4 min (72 empty bands) on 4 vCPUs (AMD EPYC).", "Together these used 53 vCPU-minutes."]}}